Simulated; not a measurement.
{"step": "Hhfac* → hfac* + H*", "abbreviations": {"Hhfac": "hexafluoroacetylacetone (enol), C5H2O2F6", "hfac": "hexafluoroacetylacetonate, C5HO2F6"}, "face": "Rh(111)", "about": "Part of a network of reactions for the thermal atomic layer deposition of Rh on itself. The slab was cut from the crystal at rev-vdW-DF2's lattice (a = 3.811 Å), and is 6.6 Å thick, with its lowest 50% of atoms held. In rev-vdW-DF2's tests of this slab with Cl, CO and an adatom, a finer k-mesh than the energies' moved an energy of adsorption by up to 0.01 eV (0.6%), a wider cell (where the site was the same) by 0.04 eV (2.1%), and more held layers by 0.06 eV (3.0%), where the percentages are of those energies' mean size. The clean slab has no moment in rev-vdW-DF2, but r²SCAN+rVV10 has a magnetic state that is 3 meV an atom lower, which isn't used.", "method": "Plane-wave PAW DFT in our DFT code. rev-vdW-DF2 made the structures and vibrations, from starts that learned potentials proposed, and r²SCAN+rVV10, optB88-vdW and RPBE are single points on those structures. optB88-vdW is close kin to rev-vdW-DF2, so their agreement shows little, and RPBE has no dispersion, so it binds large fragments too weakly. A star marks what is adsorbed. Each fragment is alone in its cell on a clean face, where a film that grows is crowded and rough. Energies are electronic, with no zero-point energy unless they say so. The slab is Rh100, with its lowest 50 atoms held, in a cell of 1.57 nm² by 25 Å, with a dipole correction. Its k-mesh is 2×2 shifted for structures and 3×3 for energies, which are extrapolated from a Gaussian smearing of 0.2 eV. Each energy had a search for lower electronic states. rev-vdW-DF2's also tested for a magnet, and the other methods have spin only where it found one. Wavenumbers are with the slab held still, so by the reduced mass the stretch of a bond to one of its atoms is too low, by up to about half where that atom is much the lighter. Reactants and products are each at their lowest found, and apart, from runs that aren't among those timed here. Free molecules and solids were relaxed in rev-vdW-DF2 too, in cells and meshes of their own, and each method has one cutoff for them and the slab. Atoms count as bonded within 1.22 times the sum of their covalent radii plus 0.1 Å, and hollows of different stacking aren't told apart.", "search": "The learned potential PET-MAD began 18 scans and 40 guesses with the bonds half made, and refined the lowest, which it also tried at 24 other places. Another learned potential climbed from 32 copies of the lowest tops. DFT tried 3 of the lowest paths, and a lower one may exist. Moves between sites and conformers are taken to be faster than the step. One calculator jumped between all these structures, which is the likely cause of any warning on its trajectory's energy.", "known_errors": ["Against 15 barriers of small molecules on Ru, Rh, Ir and NiAl, derived from measurements (three are those of functionals that match molecular beams, one of them RPBE), the mean absolute error was 0.41 eV (46% of the mean size) in rev-vdW-DF2, 0.50 (55%) in r²SCAN+rVV10, 0.35 (39%) in optB88-vdW and 0.16 (18%) in RPBE. On average rev-vdW-DF2 put the 7 from the gas 0.56 eV (77%) too low, the 5 splittings on the surface 0.29 eV (31%) too low and the 3 recombinations 0.28 eV (22%) too high. In rev-vdW-DF2, 29 differences between them of over 0.2 eV (0.87 on average) were 58% off, and 86% had the right sign. So rev-vdW-DF2 missed our pass mark (0.2 eV and 25%, with differences under 50% off and 85% right in sign). RPBE met it. Trends between faces are barely tested. No measured case had a halogen, a precursor or a large ligand, or was on Mo or a silicide.", "A random 162 steps were searched again on PET-MAD alone, about three times as hard and from another seed. In rev-vdW-DF2 its top was over 0.1 eV lower (about 14% of a typical barrier) in 24, and that much higher in 11. Only 10 of the lower ones were converged saddles that lead to the products, and those were at most 0.5 eV lower.", "As a test of the program alone, VASP made r²SCAN+rVV10 single points on the same structures for 1099 steps of smaller fragments without spin. Its barriers differed from our DFT code's by a mean 0.004 eV (0.6% of their mean size), and by at most 0.03."], "outcome": "The top is a saddle that was converged on DFT's forces, with a negative curvature along its mode. DFT relaxations from its two sides gave the structures before and after it. Those could stop at 0.05 eV/Å, so either may be a shelf and no true minimum.", "top_above_the_reactants_eV": {"rev-vdW-DF2": 0.86, "r²SCAN+rVV10": 0.89, "optB88-vdW": 0.9, "RPBE": 0.92, "range": "0.06 eV, 7% of their mean size (0.04 eV without RPBE)"}, "top_above_the_free_molecule_eV": {"rev-vdW-DF2": -1.04, "r²SCAN+rVV10": -1.65, "optB88-vdW": -1.06, "RPBE": 1.08, "range": "2.73 eV, 226% of their mean size (0.61 eV without RPBE)", "signs": "differ, but only by RPBE's"}, "reaction_energy_eV": {"rev-vdW-DF2": -0.07, "r²SCAN+rVV10": -0.14, "optB88-vdW": -0.06, "RPBE": -0.01, "range": "0.13 eV, of values near zero (0.08 eV without RPBE)", "signs": "too near zero to tell"}, "rates": {"about": "By transition-state theory, at kT/h over the highest in free energy of the top and the two sides, with no tunnelling, diffusion or count of equivalent paths. Where two fragments meet, a constant is per site, and is to be multiplied by both coverages. The adsorbate's atoms vibrate harmonically on a rigid slab, with imaginary modes and those under 50 cm⁻¹ raised to that, which understates the entropy of what is loosely bound.", "°C": [200, 300, 400], "forward": {"rev-vdW-DF2_zero_point_change_to_the_top_eV": -0.2, "rev-vdW-DF2_prefactor_over_the_top_at_300_°C_per_s": "1.1e+13", "log10_rate_constant_per_s": {"rev-vdW-DF2": [6.0, 7.3, 8.2], "r²SCAN+rVV10": [5.6, 7.0, 7.9], "optB88-vdW": [5.5, 6.9, 7.9], "RPBE": [5.3, 6.7, 7.8], "range": [0.7, 0.6, 0.4], "range_without_RPBE": [0.5, 0.4, 0.3]}}, "backward": {"rev-vdW-DF2_zero_point_change_to_the_top_eV": -0.05, "rev-vdW-DF2_prefactor_over_the_top_at_300_°C_per_s": "9.3e+12", "log10_rate_constant_per_s": {"rev-vdW-DF2": [3.6, 5.3, 6.5], "r²SCAN+rVV10": [2.5, 4.4, 5.7], "optB88-vdW": [3.3, 5.0, 6.3], "RPBE": [3.6, 5.3, 6.5], "range": [1.1, 0.9, 0.8], "range_without_RPBE": [1.1, 0.9, 0.8]}}, "from_the_gas": {"about": "Of an ideal gas that is trapped at every collision, and then either leaves or takes this step, on 15 sites a nm².", "collisions_per_site_and_s_at_10_Pa": [5600.0, 5100.0, 4700.0], "log10_chance_per_collision": {"rev-vdW-DF2": [0.0, 0.0, 0.0], "r²SCAN+rVV10": [0.0, 0.0, 0.0], "optB88-vdW": [0.0, 0.0, 0.0], "RPBE": [-16.0, -14.2, -12.9], "range": [16.0, 14.2, 12.9], "range_without_RPBE": [0.0, 0.0, 0.0]}}}, "in_rev-vdW-DF2": {"apart": {"Hhfac*": "O to 1 Rh; C to 1 Rh (×3)", "H*": "H to 3 Rh", "hfac*": "O to 1 Rh; C to 1 Rh (×3); O to 2 Rh"}, "along_the_path": {"before": {"eV_against_the_top_on_the_structures_mesh": -0.86, "parting_O6–H7_Å": 1.02, "bonded": "O to 1 Rh; C to 1 Rh (×3)"}, "top": {"eV_against_the_top_on_the_structures_mesh": 0.0, "parting_O6–H7_Å": 1.46, "bonded": "O to 2 Rh; C to 1 Rh (×3); O to 1 Rh; H to 1 Rh"}, "after": {"eV_against_the_top_on_the_structures_mesh": -0.69, "parting_O6–H7_Å": 3.04, "bonded": "O to 2 Rh; C to 1 Rh (×3); O to 1 Rh; H to 3 Rh"}}, "at_the_top": {"bonds_to_the_slab_Å": {"O1–Rh(s)": [2.13, 2.3], "C2–Rh(s)": [2.1], "C3–Rh(s)": [2.2], "C5–Rh(s)": [2.17], "O6–Rh(s)": [2.23], "H7–Rh(s)": [1.73]}, "own_bonds_Å": {"O1–C2": 1.37, "C2–C3": 1.48, "C3–C5": 1.45, "C5–O6": 1.35, "C5–C8": 1.54, "C8–F9": 1.35, "C8–F10": 1.36, "C8–F11": 1.36, "C2–C12": 1.54, "C12–F13": 1.36, "C12–F14": 1.35, "C12–F15": 1.36}, "bader_charge_e": -0.89, "bader_charges_e": {"O1": -0.93, "C2": 0.52, "C3": -0.08, "C5": 0.58, "O6": -0.96, "C8": 1.74, "F9": -0.61, "F10": -0.63, "F11": -0.64, "C12": 1.74, "F13": -0.64, "F14": -0.64, "F15": -0.61}, "work_function_eV": {"clean": 5.42, "with_it": 5.68}, "d_band_centre_of_the_bonded_atoms_when_clean_eV": -1.77, "largest_move_of_a_slab_atom_Å": 0.19, "wavenumbers_cm-1": "933i 52 57 62 64 66 82 115 150 186 208 227 231 302 309 348 375 403 432 458 485 508 543 557 613 621 680 719 730 768 776 887 960 985 1028 1063 1069 1089 1093 1156 1185 1201 1287 1393 3054", "structure_Å": "O1 0.00 0.00 1.78; C2 0.16 -1.34 2.00; C3 1.51 -1.93 2.13; H4 1.47 -2.93 2.58; C5 2.83 -1.33 2.21; O6 3.17 -0.03 2.16; H7 2.29 0.72 1.26; C8 3.83 -2.09 3.10; F9 3.70 -1.68 4.38; F10 5.12 -1.85 2.73; F11 3.66 -3.44 3.08; C12 -0.82 -1.84 3.07; F13 -0.83 -3.20 3.16; F14 -2.09 -1.43 2.85; F15 -0.45 -1.36 4.29; Rh(s) -1.50 0.31 0.06; Rh(s) 1.14 0.36 0.02; Rh(s) -0.19 -2.08 0.06; Rh(s) 2.53 -2.08 0.19; Rh(s) 3.89 0.28 0.07"}}, "notes": ["Whatever has over nine atoms other than H is in a wider cell than the rest. Each energy is taken against its own cell's clean slab.", "In RPBE the reactant lies above the free molecule at this structure, so that method's rates here mean little.", "No barrier was sought between the gas and its adsorbed state."], "run_times": ["a search for a fragment's poses with the learned potential PET-MAD (115 atoms): 1,624 s on 16 vCPUs (Intel Xeon).", "a search for a step's saddles with the learned potential PET-MAD (115 atoms): 2,306 s on 16 vCPUs (Intel Xeon).", "rev-vdW-DF2 search for a saddle and its ends in our DFT code, with the learned potential PET-MAD choosing the steps (115 atoms): 2,084 s on 16 vCPUs (AMD EPYC).", "rev-vdW-DF2 relaxation of a slab in our DFT code (100 atoms): 59 s on 16 vCPUs (AMD EPYC).", "rev-vdW-DF2 single point on a slab in our DFT code, with a search for lower electronic states, 2 runs (100 atoms): 37 to 712 s each on 16 vCPUs (AMD EPYC).", "r²SCAN+rVV10 single point on a slab in our DFT code, with a search for lower electronic states, 2 runs (100 to 115 atoms): 352 to 444 s each on 16 vCPUs (AMD EPYC).", "optB88-vdW single point on a slab in our DFT code, with a search for lower electronic states, 2 runs (100 to 115 atoms): 75 to 148 s each on 16 vCPUs (AMD EPYC).", "RPBE single point on a slab in our DFT code, with a search for lower electronic states, 2 runs (100 to 115 atoms): 57 to 219 s each on 16 vCPUs (AMD EPYC, Intel Xeon).", "searches for saddles and their ends with a learned potential, and not DFT (115 atoms): 46 s on one shared H100.", "a run of our DFT code that needed more memory (115 atoms): 1,308 s on 16 vCPUs (AMD EPYC).", "rev-vdW-DF2 single point on a slab in our DFT code, with a search for lower electronic states (115 atoms): 1,057 s on 32 vCPUs (Intel Xeon).", "rev-vdW-DF2 force constants of an adsorbate by finite differences in our DFT code, 3 runs (115 atoms): 1,117 to 3,536 s each on 16 vCPUs (AMD EPYC, Intel Xeon)."]}